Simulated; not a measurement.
{"formula": "MgScGaO4", "space_group": "Imma", "property": "point defect", "of": {"defect": "Zn on Sc's site"}, "method": {"name": "HSE06 supercell at one k-point, with the atoms held where r²SCAN left them after a search in PBEsol, and corrected for its size", "program": "VASP 6.6.1, with our DFT code for the band gap and the permittivities, and pydefect 0.10.1 for the correction", "known_error": "Only two deep acceptors' levels were checked, which were 0.06 and 0.13 eV deeper than measured; it binds localised holes less deeply than our study in r²SCAN, by up to 2 eV in the widest gaps."}, "notes": ["Charges from +1 to −1 were calculated, in a supercell of 84 atoms whose images lie 10.3 Å apart. There, at one mean-value k-point, away from Γ, VASP relaxed nine defect structures with PBEsol, and then, with r²SCAN, the best at each charge that the defect held. A relaxation stops, often at its first step in the second functional, once it is predicted to gain under 4 meV more in the first or 8 meV in the second, and that gain is counted. One that runs out of steps may have up to 50 meV left. The size correction (after Kumagai and Oba) uses a static permittivity of 11.2 to 12.2 by axis.", "Only the nearest neighbours are listed, so longer bonds may be left out.", "The remaining notes are on the crystal's structure and ground state.", "The gap in r²SCAN is typically 20 to 30% too narrow, by our tests."], "caution": "Some of these results are doubtful; see the notes after them.", "structure": {"cell": {"a": 5.943, "b": 6.068, "c": 8.454}, "sites": [["Mg", "4c", 0.25, 0.25, 0.25], ["Sc", "4a", 0, 0, 0], ["Ga", "4e", 0, 0.25, 0.6293], ["O", "8h", 0, 0.007, 0.2468], ["O", "8i", 0.2435, 0.25, 0.0031]], "relaxed_in": "r²SCAN", "starting_structure": "a calculated one from the Alexandria database"}, "values": {"host_band_gap_eV": 4.78, "stable_charges": [0, -1], "further_charges_may_be_stable": true, "transition_levels": [{"charges": "0/-1", "above_valence_band_eV": 0.87, "below_conduction_band_eV": 3.91}]}, "ground_state": {"method": "r²SCAN", "program": "our DFT code", "energy_above_hull_meV_per_atom": 36, "magnetic_order": "none"}, "notes_on_the_results": {"notes": ["VASP then ran HSE06 on three of the defect's structures and on the perfect cell, with the atoms held. Those are the states that were stable in r²SCAN or might become so, and the hybrid hasn't tested any other charge. The valence-band top is the perfect cell's highest level, moved by r²SCAN's step from its k-point to the true top, and the gap of 4.8 eV is HSE06's by our DFT code.", "As the Fermi level rises through the gap, the defect's charge goes from 0 to −1. (0/−1) lies 0.87 eV above the valence-band top and 3.91 eV below the conduction-band bottom. No positive state was found to be stable in the gap (but no starting structure put a second hole into the first one's distortion).", "Counting from the valence-band top, the study from r²SCAN's energies, in the same gap, has (0/−1) at 1.53 eV. That study's energy at a charge of 0 isn't plain r²SCAN's, whose self-interaction tends to spread a carrier. The trapped hole's energy is taken from its orbital, as calculated in the same structure without that carrier.", "At a charge of −1, it has 6 O at 2.09 to 2.13 Å, where Sc had 6 O at 2.09 Å. At a charge of 0, with one unpaired electron and 66% of the atoms' spin on two O and one Zn, it has 6 O at 2.04 to 2.09 Å, where Sc had 6 O at 2.09 Å.", "With self-interaction taken out, the study in r²SCAN traps a hole 1.53 eV from the valence-band top, at a charge of 0. Methods can differ by half an eV or more on such a carrier, even on one structure.", "HSE06 often makes so wide a gap too narrow, by a few tenths of an eV or, in the widest, by over 2 eV, so levels may lie further from one edge or both than is given, and one just inside the true gap may be missed."]}, "run_times": {"this_property": ["Our DFT code, r²SCAN single point (14 atoms, 4×4×4 k-mesh): 8 s on 4 vCPUs (Intel Xeon).", "Our DFT code, HSE06 single point with band energies (14 atoms, 45 k-points, bands at 2 k-points): 18 s on 16 vCPUs (AMD EPYC).", "Our DFT code, r²SCAN single point with band energies (14 atoms, 5×5×5 k-mesh, bands at 4 k-points): 10 s on 4 vCPUs (Intel Xeon).", "Our DFT code, r²SCAN DFPT Γ-point phonons, permittivity and Born charges with their ground state (14 atoms, 4×4×4 k-mesh, further k-points of its own for the field's response): 21 s on 16 vCPUs (AMD EPYC).", "pydefect, finite-size charge corrections, 17 runs: 1 to 2 s each on 4 vCPUs, summing to 29 s.", "Its runs, timed or not, include those on the perfect crystal, and the semilocal search for the defect's structures."]}}